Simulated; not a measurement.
{"formula": "CaAg3Zn8", "space_group": "P3m1", "property": "electric field gradients and quadrupole couplings", "method": {"name": "r²SCAN", "program": "dft", "known_error": "In our tests on 74 crystals, 83 quadrupole couplings of various elements lay typically 10% from the measured ones, and within 25% four times in five, though small ones can be far off."}, "notes": ["The gradients are for atoms at rest. Vzz is the tensor's principal value of largest size. A coupling is the size of eQVzz/h, for the isotope's tabulated quadrupole moment Q (Stone, IAEA, INDC(NDS)-0833, 2021). A site's number counts its element's sites in the structure's order."], "caution": "Some of these results are doubtful; see the notes after them.", "values": {"sites": {"Ca": {"Vzz_1e21_V_per_m2": -0.83, "asymmetry": 0.0, "isotope": "43Ca", "quadrupole_coupling_size_MHz": 0.816, "highest_NQR_line_MHz": 0.175}, "Ag1": {"Vzz_1e21_V_per_m2": 1.86, "asymmetry": 0.0}, "Ag2": {"Vzz_1e21_V_per_m2": null}, "Ag3": {"Vzz_1e21_V_per_m2": 4.02, "asymmetry": 0.0}, "Zn1": {"Vzz_1e21_V_per_m2": -5.56, "asymmetry": 0.0, "Vzz_axis": "along c", "isotope": "67Zn", "quadrupole_coupling_size_MHz": 16.4, "highest_NQR_line_MHz": 4.92}, "Zn2": {"Vzz_1e21_V_per_m2": -1.95, "asymmetry": 0.0, "Vzz_axis": "along c", "isotope": "67Zn", "quadrupole_coupling_size_MHz": 5.75, "highest_NQR_line_MHz": 1.72}, "Zn3": {"Vzz_1e21_V_per_m2": -2.35, "asymmetry": 0.91, "Vzz_axis": "at 31° to its shortest bond (to Zn)", "isotope": "67Zn", "quadrupole_coupling_size_MHz": 6.93, "highest_NQR_line_MHz": 1.86}, "Zn4": {"Vzz_1e21_V_per_m2": -3.86, "asymmetry": 0.31, "Vzz_axis": "at 32° to its shortest bond (to Zn)", "isotope": "67Zn", "quadrupole_coupling_size_MHz": 11.4, "highest_NQR_line_MHz": 3.35}}}, "structure": {"cell": {"a": 5.096, "c": 8.577}, "sites": [["Ca", "1a", 0, 0, 0], ["Ag", "1a", 0, 0, 0.3687], ["Ag", "1b", "1/3", "2/3", 0.4981], ["Ag", "1b", "1/3", "2/3", 0.8564], ["Zn", "1c", "2/3", "1/3", 0.4437], ["Zn", "1c", "2/3", "1/3", 0.9351], ["Zn", "3d", 0.4977, 0.5023, 0.2026], ["Zn", "3d", 0.8362, 0.1638, 0.684]], "relaxed_in": "r²SCAN", "starting_structure": "a calculated one from the Alexandria database"}, "ground_state": {"method": "r²SCAN", "program": "dft", "energy_above_hull_meV_per_atom": 72, "magnetic_order": "none"}, "notes_on_the_results": {"notes": ["In 10²¹ V/m², Vzz comes out as +0.1 (asymmetry 0.00) at Ag2. That isn't given as a value, since it changes much with the k-points.", "At Zn2, a coarser mesh of k-points changes the gradient by 14%.", "At Ca, Ag1 and Ag3, a coarser mesh of k-points may change the gradient by up to a quarter, or by 0.04 × 10²¹ V/m² where it is small.", "Where the asymmetry is near 1, Vzz's sign and axis say little."]}, "run_times": {"this_property": ["r²SCAN single point with electric field gradients (12 atoms, 1,352 k-points): 29 s on 16 vCPUs (AMD EPYC).", "r²SCAN single point with electric field gradients (12 atoms, 576 k-points): 76 s on 4 vCPUs (Intel Xeon).", "Together these used 13 vCPU-minutes."]}}